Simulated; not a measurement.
{"formula": "Ni7IrZn4", "space_group": "P-1", "property": "Mössbauer parameters", "of": {"nucleus": "193Ir"}, "method": {"name": "r²SCAN", "program": "dft", "known_error": "These runs use's own PAW data, which differ from the ground state's."}, "notes": ["Spin–orbit coupling is left out, which can move the gradients at and beside Ir. In our tests it moved some heavy elements' by next to nothing, and Bi's in Bi₂Se₃ by over half."], "structure": {"cell": {"a": 4.417, "b": 5.037, "c": 6.659, "alpha": 79.7, "beta": 72.03, "gamma": 89.91}, "sites": [["Ni", "1a", 0, 0, 0], ["Ni", "2i", 0.1677, 0.4192, 0.3345], ["Ni", "2i", 0.3313, 0.8319, 0.6663], ["Ni", "2i", 0.497, 0.7465, 0.9976], ["Ir", "1c", 0, 0.5, 0], ["Zn", "2i", 0.1746, 0.9268, 0.3284], ["Zn", "2i", 0.3339, 0.3295, 0.6659]], "relaxed_in": "r²SCAN", "starting_structure": "a calculated one from the Alexandria database"}, "values": {"sites": {"Ir": {"isomer_shift_mm_per_s": 0.93, "quadrupole_splitting_mm_per_s": 1.65, "Vzz_1e21_V_per_m2": 10.6, "asymmetry": 0.3, "Vzz_axis": "at 26° to its shortest bond (to Ni)"}}}, "ground_state": {"method": "r²SCAN", "program": "dft", "energy_above_hull_meV_per_atom": 39, "magnetic_order": "none"}, "notes_on_the_results": {"notes": ["The parameters are for atoms at rest. Velocities are for the γ ray of 73 keV. The splitting has the sign of eQVzz, for the ground level's tabulated quadrupole moment Q of +751 mb (Stone, IAEA, INDC(NDS)-0833, 2021).", "By Löwdin's projections in the DFT code, Ir's d orbitals hold 8.18 electrons, and dxy + dx²−y² − (dxz + dyz)/2 − dz² is +0.20, with z along the axis of Vzz. These counts move charge from anions to cations, so they compare only between sites with like neighbours, and to about 0.03 electron. A positive imbalance makes Vzz more positive, but uneven p orbitals, which aren't counted, often outweigh it.", "The isomer shift is against Ir metal, from the density at the nucleus by a straight line that is fitted to the measured shifts of 7 sites. So few sites make the known error itself unsure, and five of them are complex ions, which we calculated in salts of our own choice."]}, "run_times": {"this_property": ["r²SCAN single point with electric field gradients (12 atoms, 1,512 k-points): 94 s on 16 vCPUs (Intel Xeon).", "r²SCAN single point with electric field gradients on a coarser k-mesh as a check (12 atoms, 700 k-points): 44 s on 16 vCPUs (Intel Xeon).", "r²SCAN single point (12 atoms, 700 k-points): 1.7 min on 16 vCPUs (Intel Xeon).", "Together these used 64 vCPU-minutes."]}}